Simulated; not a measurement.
{"material": "amorphous As₃₈Ge₂₉Se₃₃", "family": "infrared chalcogenide glasses", "design": {"base": "As", "second": "Ge", "second_percent": 29, "third": "Se", "third_percent": 33, "fourth": null, "fourth_percent": 0}, "nominal_atomic_percent": {"As": 38.0, "Ge": 29.0, "Se": 33.0}, "method": "One cell of this glass, which learned potentials quenched from the melt and DFT then relaxed. One cell's values scatter about the glass's. The melts were cooled under a load, which was chosen to bring six trial glasses near their measured densities. So fast a quench leaves more disorder than a real glass has, and the composition may really crystallise or unmix. VASP then calculated the cells in r²SCAN+rVV10 at one k-point, without spin. A cell counts as relaxed if no force is over 0.15 eV/Å. A learned potential proposes how the ions follow a strain or a field, and directions in which it slides are pinned. That can leave one cell's modulus a fifth too high. The moduli are Voigt's averages, an upper bound. Neighbours are counted within 0.4 Å of the sum of their covalent radii but not across four-membered rings, and their means are over the atoms. The mean bond length averages each kind of bond's median. The formation energy is from the elements' crystals and molecules, whose runs had their own cutoff and k-meshes, with no correction. The electrons' responses are plain r²SCAN's. The spectrum is of independent electrons on a finer mesh, with the empty bands raised by HSE06's shift. Tauc's line is fitted where α is 100,000 to 400,000 per cm. The index is at 1550 nm, from that spectrum alone. The index leaves out the defects' absorption, below the Tauc gap or under 0.25 eV in r²SCAN. A nearly gapless cell's index can be a fifth from the others'.", "check_against_measurements": {"summary": "Against measurements on chalcogenide films and glasses, this method's mean error, and its root-mean-square error in a change, were: density 3% low and 4% (32 cases, and 1 with no value); Young's modulus 14% low and 20% (32 cases); index 7% high and 11% (18 cases); dielectric constant κ 4% high and 24% (8 cases, and 2 with no value); Tauc gap 22% low and 29% (27 cases). Over amorphous materials of all sorts, they were 1% high and 2% for 50 bond lengths, and 1% high and 13% for 53 coordination numbers. Between like materials the Tauc gap did no better than predicting no change. There were too few cases to judge dielectric constant κ. No formation energy or thermal conductivity was compared.", "properties": {"density": {"bar": "met", "least_change_taken_as_resolved": "10%"}, "Young's modulus": {"bar": "missed, with an error in a change of 20%, against a bar of 13% and 44% for predicting no change", "least_change_taken_as_resolved": "22%"}, "refractive index": {"bar": "missed, with an error in a change of 11%, against a bar of 3.5% and 22% for predicting no change", "least_change_taken_as_resolved": "13%"}, "mean bond length": {"bar": "missed, with an error in a change of 2.7% among films, against a bar of 2% and 22% for predicting no change", "least_change_taken_as_resolved": "4%"}, "mean coordination number": {"bar": "missed, with an error in a change of 13% (15% among films), against a bar of 10% and 69% for predicting no change", "least_change_taken_as_resolved": "17%"}}, "failed": {"Tauc gap, between like materials": "an error in a change of 29%, against a bar of 9% and 24% for predicting no change"}}, "atoms_in_the_cell": {"As": 38, "Ge": 29, "Se": 33}, "density_g_per_cm3": 4.705, "youngs_modulus_gpa": 29.483, "mean_coordination": 2.98, "mean_bond_length_angstrom": 2.458, "formation_energy_ev_per_atom": -0.039, "static_dielectric_constant": 13.864, "refractive_index": 3.471, "tauc_gap_ev": 0.995, "bulk_modulus_gpa": 20.473, "shear_modulus_gpa": 11.7, "electronic_dielectric_constant": 10.692, "hse06_gap_between_levels_at_gamma_ev": 1.158, "failures": [], "structure_from_the_learned_potential": {"cubic_cell_side_angstrom": 13.879, "positions_angstrom": {"As": [[11.924, 6.222, 3.681], [7.59, 5.428, 5.417], [3.603, 13.611, 5.653], [5.95, 0.465, 5.679], [10.594, 11.403, 1.684], [5.423, 2.837, 6.13], [6.84, 0.184, 7.945], [5.359, 12.128, 3.268], [2.7, 1.059, 3.673], [2.613, 0.232, 7.844], [7.862, 5.577, 7.905], [7.197, 7.345, 2.259], [11.284, 9.179, 2.589], [8.596, 8.57, 11.036], [12.232, 10.012, 4.785], [2.15, 7.051, 8.988], [4.089, 9.786, 6.753], [12.123, 2.194, 10.892], [0.134, 0.156, 7.385], [4.704, 10.911, 1.249], [7.43, 7.87, 5.322], [7.441, 11.704, 7.61], [9.681, 8.486, 13.285], [2.243, 10.654, 1.42], [10.429, 9.847, 9.856], [9.215, 0.161, 5.053], [4.437, 7.637, 9.734], [13.561, 13.875, 0.528], [8.775, 1.467, 7.096], [1.898, 12.787, 0.167], [11.676, 3.378, 5.909], [4.091, 1.006, 1.483], [13.32, 4.311, 4.291], [10.633, 10.781, 13.178], [7.635, 8.045, 7.804], [5.111, 13.029, 0.033], [9.923, 9.84, 5.476], [7.435, 8.985, 0.331]], "Ge": [[12.617, 7.679, 5.502], [1.467, 6.783, 13.868], [3.664, 11.266, 4.834], [0.822, 11.458, 12.318], [3.959, 5.351, 2.816], [8.639, 11.485, 9.723], [2.746, 3.028, 13.487], [8.241, 4.35, 11.841], [4.039, 6.499, 11.894], [10.011, 8.709, 7.692], [11.454, 1.18, 4.816], [13.845, 0.822, 12.062], [13.52, 2.599, 7.441], [5.996, 5.15, 12.771], [10.748, 0.731, 8.586], [9.549, 12.045, 6.399], [1.017, 8.945, 10.064], [8.175, 10.958, 1.646], [5.43, 1.886, 10.461], [5.384, 5.685, 8.458], [7.951, 0.945, 11.832], [3.334, 2.549, 7.425], [4.996, 7.88, 5.475], [11.271, 3.787, 12.579], [9.751, 4.96, 4.118], [4.353, 2.981, 3.928], [12.931, 9.881, 13.126], [1.927, 8.64, 7.106], [12.637, 3.207, 2.191]], "Se": [[0.305, 10.107, 8.073], [13.487, 3.653, 9.612], [7.152, 10.519, 11.306], [5.342, 2.839, 12.783], [4.127, 5.874, 6.437], [7.466, 13.066, 0.677], [3.752, 7.876, 13.745], [13.517, 12.755, 10.725], [1.075, 7.416, 5.269], [4.059, 3.787, 9.425], [13.14, 8.126, 11.498], [9.729, 13.517, 10.641], [7.255, 10.82, 3.87], [7.77, 2.824, 10.0], [1.831, 5.135, 1.905], [13.388, 9.008, 1.431], [10.254, 5.481, 11.208], [9.207, 6.168, 2.0], [6.036, 5.3, 1.358], [0.678, 2.004, 1.365], [1.543, 3.822, 6.579], [11.366, 12.354, 7.83], [3.966, 7.749, 3.35], [2.558, 10.346, 11.201], [2.07, 5.149, 11.943], [13.578, 0.055, 4.982], [11.653, 6.991, 7.602], [1.598, 11.199, 3.686], [10.96, 1.583, 2.482], [2.226, 1.406, 11.644], [12.189, 4.938, 0.574], [9.193, 2.69, 13.413], [6.006, 2.05, 2.459]]}}, "structure_relaxed_by_dft": {"cubic_cell_side_angstrom": 13.869, "positions_angstrom": {"As": [[11.706, 6.213, 3.763], [7.466, 5.43, 5.461], [3.567, 13.639, 5.543], [5.914, 0.473, 5.561], [10.632, 11.395, 1.77], [5.444, 2.819, 6.118], [6.812, 0.148, 7.852], [5.34, 12.101, 3.241], [2.62, 1.172, 3.613], [2.63, 0.159, 7.776], [7.782, 5.5, 7.956], [7.197, 7.326, 2.35], [11.314, 9.159, 2.705], [8.682, 8.549, 11.108], [12.284, 9.959, 4.904], [2.117, 7.033, 8.981], [4.008, 9.861, 6.841], [12.236, 2.161, 10.888], [0.158, 13.86, 7.265], [4.757, 10.835, 1.235], [7.385, 7.895, 5.427], [7.451, 11.657, 7.614], [9.758, 8.418, 13.359], [2.284, 10.598, 1.415], [10.451, 9.875, 9.861], [9.183, 0.05, 4.939], [4.382, 7.591, 9.806], [13.622, 0.015, 0.597], [8.736, 1.414, 6.959], [1.969, 12.799, 0.192], [11.625, 3.228, 5.875], [4.107, 0.996, 1.493], [13.188, 4.334, 4.273], [10.646, 10.766, 13.254], [7.61, 7.981, 7.903], [5.165, 12.98, 0.044], [9.943, 9.758, 5.505], [7.486, 8.915, 0.384]], "Ge": [[12.583, 7.601, 5.562], [1.241, 6.688, 13.86], [3.653, 11.247, 4.829], [0.881, 11.477, 12.315], [3.854, 5.444, 2.909], [8.641, 11.508, 9.749], [2.959, 3.132, 13.502], [8.295, 4.642, 11.258], [4.071, 6.46, 12.027], [10.003, 8.649, 7.745], [11.428, 1.075, 4.694], [0.075, 0.859, 12.129], [13.53, 2.455, 7.321], [6.239, 5.44, 12.857], [10.665, 0.819, 8.57], [9.557, 11.997, 6.38], [1.016, 8.938, 10.076], [8.203, 10.917, 1.702], [5.395, 1.932, 10.491], [5.298, 5.649, 8.509], [7.91, 1.035, 11.761], [3.332, 2.51, 7.402], [4.966, 7.942, 5.577], [11.311, 3.873, 12.416], [9.596, 4.816, 4.137], [4.314, 3.068, 3.931], [12.984, 9.913, 13.202], [1.871, 8.633, 7.11], [12.588, 3.225, 2.141]], "Se": [[0.238, 10.087, 8.089], [13.719, 3.442, 9.528], [7.231, 10.515, 11.382], [5.488, 3.081, 12.718], [4.027, 5.928, 6.495], [7.503, 13.027, 0.713], [3.4, 7.972, 13.723], [13.577, 12.81, 10.735], [1.057, 7.357, 5.262], [3.93, 3.761, 9.429], [13.144, 8.167, 11.543], [9.725, 13.524, 10.659], [7.247, 10.813, 3.914], [7.704, 2.626, 9.773], [1.692, 5.219, 2.061], [13.441, 9.023, 1.52], [10.588, 5.563, 10.935], [9.153, 6.103, 1.964], [5.87, 5.369, 1.527], [0.715, 2.117, 1.336], [1.538, 3.664, 6.378], [11.391, 12.452, 7.798], [3.929, 7.838, 3.447], [2.586, 10.381, 11.13], [2.071, 5.075, 11.971], [13.514, 13.72, 4.864], [11.682, 6.965, 7.701], [1.605, 11.133, 3.669], [10.936, 1.554, 2.367], [2.383, 1.367, 11.778], [12.168, 4.953, 0.505], [9.117, 2.96, 13.082], [5.995, 2.094, 2.456]]}}, "run_times": ["melt and quench on a learned NEP in LAMMPS, and an anneal on PET-MAD-S 1.6, 6 runs (100 atoms): 1,548 to 1,583 s each on 4 vCPUs (AMD EPYC).", "r²SCAN+rVV10 relaxation in VASP, 6 runs (100 atoms): 282 to 764 s each on 16 vCPUs (AMD EPYC, Intel Xeon).", "r²SCAN response to a field in VASP, 3 runs (100 atoms): 1,704 to 2,268 s each on 16 vCPUs (AMD EPYC).", "r²SCAN+rVV10 force constants in VASP, 3 runs (100 atoms): 320 to 693 s each on 16 vCPUs (AMD EPYC, Intel Xeon).", "r²SCAN+rVV10 elastic constants in VASP, 6 runs (100 atoms): 573 to 959 s each on 16 vCPUs (AMD EPYC, Intel Xeon).", "HSE06 levels in VASP, 4 runs (100 atoms): 119 to 212 s each on 16 vCPUs (AMD EPYC, Intel Xeon).", "r²SCAN optical spectrum in VASP, 4 runs (100 atoms): 332 to 698 s each on 16 vCPUs (AMD EPYC, Intel Xeon).", "r²SCAN response to a field in VASP, with no result: 80 s on 16 vCPUs (AMD EPYC)."]}